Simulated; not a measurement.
{"formula": "BiIn2GaSe6", "space_group": "C2/c", "property": "spin–orbit splittings at the band edges", "method": {"name": "r²SCAN with spin–orbit coupling", "program": "dft", "known_error": "In our tests on 11 semiconductors with no atom heavier than tellurium, r²SCAN's split-off energies were typically 5% under the measured ones (in Carrier and Wei, arXiv:cond-mat/0403409), while its gaps are usually too narrow, and its spin splittings have had only one test against measurement (Sakano et al., arXiv:1205.3005)."}, "notes": ["The bands, and so the gap, were made self-consistent with spin–orbit coupling, with no atom moved.", "The crystal has an inversion, which with time reversal keeps every level twofold, so no band's spins are split.", "Coordinates of k are in the reciprocal axes of the conventional cell.", "The remaining notes are on the crystal's structure and ground state.", "Without spin–orbit coupling, the gap in r²SCAN+rVV10 of a compound of Pb, Bi or Po can be far wider than the real one, as it is in PbTe and Bi₂Te₃.", "With spin–orbit coupling a gap in r²SCAN+rVV10 is usually too narrow, so it needn't be nearer the real one than the gap without."], "caution": "The crystal's structure or ground state is in some doubt; see the notes after the results.", "values": {"r²SCAN_gap_without_the_coupling_eV": 1.47, "r²SCAN_gap_with_the_coupling_eV": 1.23, "valence_top_at": "near k = (0.92, 0, −0.5)", "conduction_bottom_at": "near k = (0.75, 0, −0.02)", "valence_spin_splitting_meV": 0, "valence_spin_splitting_coefficient_α_eV_Å": 0, "conduction_spin_splitting_meV": 0, "conduction_spin_splitting_coefficient_α_eV_Å": 0}, "structure": {"cell": {"a": 12.893, "b": 13.524, "c": 7.109, "beta": 111.88}, "sites": [["Bi", "4e", 0, 0.0943, 0.25], ["In", "8f", 0.1067, 0.4114, 0.1446], ["Ga", "4e", 0, 0.8272, 0.25], ["Se", "8f", 0.1329, 0.0642, 0.6788], ["Se", "8f", 0.1331, 0.2294, 0.0718], ["Se", "8f", 0.1234, 0.4102, 0.5262]], "relaxed_in": "r²SCAN+rVV10", "starting_structure": "a calculated one from the Alexandria database"}, "ground_state": {"method": "r²SCAN+rVV10", "program": "dft", "energy_above_hull_meV_per_atom": 73, "magnetic_order": "none"}, "notes_on_the_results": {"notes": ["Without the coupling, neither edge is a threefold level that lies clear of the other bands, so no split-off energy is given.", "The remaining notes are on the crystal's structure and ground state.", "The crystal's strongest bonds, judged by their lengths, formed layers before its relaxation, and now form a three-dimensional network.", "The ground state's band edges weren't searched for again with spin–orbit coupling, so its gap with that may be too wide."]}, "run_times": {"this_property": ["r²SCAN single point (20 atoms, 18 k-points): 16 s on 4 vCPUs (AMD EPYC).", "r²SCAN single point (20 atoms, 75 k-points): 17 s on 16 vCPUs (AMD EPYC).", "r²SCAN single point with band energies, 3 runs (20 atoms, 18 k-points): from 13 s (bands at 21 k-points) to 21 s (bands at 61 k-points) on 16 vCPUs (AMD EPYC), summing to 52 s.", "r²SCAN+SOC single point with band energies (20 atoms, 18 k-points, with a search for the band edges over many further k-points): 30 s on 16 vCPUs (AMD EPYC).", "Together these used 27 vCPU-minutes."]}}